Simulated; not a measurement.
{"formula": "Sr2CuRhO6", "space_group": "I4/m", "property": "orbital make-up of the electronic states", "method": {"name": "r²SCAN, with Löwdin's projections of the states", "program": "our DFT code", "known_error": "In our tests on 61 crystals, our DFT code and VASP agreed within 0.05 eV on a centre and 1 point on a share nine times in ten, but another choice of orbitals often changes a share by 10 to 60% of itself, and typically moves a centre by 0.1 eV, or by 0.3 for an early metal's d and 0.7 for a metal's p."}, "notes": ["Our DFT code projects the states on free atoms' orbitals, made orthogonal by Löwdin's method, and our own script averages over energy, so counts and shares are approximate.", "A shell's centre is the mean energy of the middle 80% of its filled states, over all its element's atoms, and its marks are the means around their 10% and 90% points. Its count includes its share of the bonds, so a formally empty shell has one too.", "What a shell has below the lowest energy that is counted, as in the 2s bands of N, O and F, is left out, so its count can be short.", "Energies are from the Fermi level, and states are counted down to −12 eV. A shell may have gaps between its marks, so its centre is a mean and needn't be a level. Weight in a distant band can pull a mark far out, and the centre too.", "Densities of states are of both spins, and are converged to about 5%, except beside narrow peaks and in dips. Those at the Fermi level are averaged over about 0.1 eV, so beside a steep edge they take in its tail.", "The rest of the states lies in shells that aren't named, such as most elements' outer s, or in no orbital, as between the atoms. Most metals' empty p shells aren't projected on, so their neighbours' counts and shares take in part of that weight.", "The empty d shell of Sr is projected on for the shares, and not for the counts.", "The d shell of Sr is wide enough to take in part of the neighbours' states, so its weight at the Fermi level can be too high.", "The remaining notes are on the crystal's structure and ground state.", "Without a U, r²SCAN can turn an insulating oxide or halide with moments into a metal.", "r²SCAN can give a metal moments that are too large, or that the real one lacks, and can choose the wrong order."], "caution": "The crystal's structure or ground state is in some doubt; see the notes after the results.", "structure": {"cell": {"a": 5.436, "c": 8.094}, "sites": [["Sr", "4d", 0, 0.5, 0.25], ["Cu", "2a", 0, 0, 0], ["Rh", "2b", 0, 0, 0.5], ["O", "4e", 0, 0, 0.2597], ["O", "8h", 0.2037, 0.2999, 0]], "relaxed_in": "r²SCAN", "starting_structure": "a calculated one from the Open Quantum Materials Database"}, "values": {"filled_shells": {"Cu 3d": {"electrons_per_atom": 9.1, "centre_eV": -3.08, "lower_mark_eV": -5.2, "upper_mark_eV": -1.0}, "Rh 4d": {"electrons_per_atom": 6.6, "centre_eV": -4.87, "lower_mark_eV": -6.7, "upper_mark_eV": -1.0}, "O 2p": {"electrons_per_atom": 5.0, "centre_eV": -2.86, "lower_mark_eV": -5.9, "upper_mark_eV": -0.9}}, "states_at_the_fermi_level_per_eV_per_atom": 0.21, "mean_states_per_eV_per_atom_in_ranges_from_the_fermi_level": {"−1.5 to 0 eV": 0.74, "−0.3 to 0 eV": 0.16, "0 to 0.3 eV": 0.35, "0 to 1.5 eV": 0.27}, "shares_at_the_fermi_level_percent": {"O 2p": 42, "Rh 4d": 35, "Cu 3d": 16, "Sr 4d": 3, "the rest": 5}, "states_at_the_fermi_level_per_eV_per_atom_of_its_element": {"Sr 4d": 0.031, "Cu 3d": 0.33, "Rh 4d": 0.72, "O 2p": 0.15}}, "ground_state": {"method": "r²SCAN", "program": "our DFT code", "energy_above_hull_meV_per_atom": 25, "magnetic_order": "ferromagnetic"}, "notes_on_the_results": {"notes": ["Within 1.5 eV of the Fermi level the density of states, per eV and atom and averaged over about 0.1 eV, is highest (1.45) at −0.90 eV. It stays above half of that from −2.33 to −0.68 eV, which reaches beyond those 1.5 eV. Within 1.5 eV of the Fermi level it is lowest (0.000) at the upper end of that range.", "The remaining notes are on the crystal's structure and ground state.", "The crystal's relaxation began in space group P-1 with 10 atoms in the primitive cell, and ended within 0.03 Å of the higher symmetry of space group I4/m.", "The Cu and Rh ions lie on a symmetry axis and, by a rough count from the net moment, may have their d level partly filled. Uniform strains that split it led to no clearly lower state, but no run started from a Jahn–Teller distortion that alternates from ion to ion. So r²SCAN could have missed a gap that needs such a distortion, or an order of the orbitals or charges.", "The ground state leaves out spin–orbit coupling, which is strong on Rh, and can change or remove the moments, and with them the order and any gap."]}, "run_times": {"this_property": ["Our DFT code, r²SCAN single point with density of states, 2 runs (10 atoms, 9×9×9 k-mesh, 16×16×16 k-mesh for the density of states, spin-polarised): 54 to 61 s each on 16 vCPUs (AMD EPYC).", "Of these, the runs added for the analysis of the shells (methods run: r²SCAN) used 14 vCPU-minutes.", "Of these, the runs added for the analysis of the Fermi level (methods run: r²SCAN) used 16 vCPU-minutes.", "A calculation may also rest on runs that weren't added for it."]}}